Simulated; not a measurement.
{"formula": "TaMoN", "space_group": "P4/nmm", "property": "dilute substitutional solute", "of": {"solute": "Ga"}, "method": {"name": "r²SCAN supercell, relaxed in a fixed cell and corrected for its strain", "program": "dft", "known_error": "In pure non-magnetic metals, plain r²SCAN missed 22 measured heats of solution by 0.13 eV on average and up to 0.5, 32 changes of volume by 0.6 Å³ and up to 3.8, with transition metals' the worst, and 18 bindings with a vacancy by 0.07 eV and up to 0.2, and all three heats at saturation were 0.3 to 0.7 eV too high; no compound was checked."}, "notes": ["One atom of Ga took the place of one of Ta or Mo or N in a supercell of 60 atoms that repeats every 9.7 Å, and the atoms were relaxed in the fixed cell. Each of three unlike sites was calculated.", "The values leave out spin–orbit coupling."], "structure": {"origin_choice": 2, "cell": {"a": 3.077, "c": 7.813}, "sites": [["Ta", "2c", 0.25, 0.25, 0.1663], ["Mo", "2c", 0.25, 0.25, 0.597], ["N", "2c", 0.25, 0.25, 0.8768]], "relaxed_in": "r²SCAN", "starting_structure": "a measured one from the Crystallography Open Database"}, "values": {"replaces": "Ta", "heat_of_solution_from_its_element_eV": 1.08, "chemical_potential_of_the_replaced_atom_for_that_heat_from_its_element_eV": -1.63, "heat_of_solution_at_saturation_eV": 1.83, "change_of_volume_Å3_per_solute_atom": 0.5}, "ground_state": {"method": "r²SCAN", "program": "dft", "energy_above_hull_meV_per_atom": 19, "magnetic_order": "none"}, "notes_on_the_results": {"notes": ["Its heat of solution on Ta is 1.08 eV, counted from α-Ga (space group Cmce). That is for the growth of the host that favours the solute most, with a chemical potential, counted from the element at 0 K, of −1.63 eV for Ta, in equilibrium with elemental Mo, solid TaN from the Materials Project and solid Mo₅N₆ (structure by analogy). The heat would be 1.16 eV on Mo and 5.18 eV on N, in the growth that favours each. So those differences needn't be site preferences. The Ga prefers the site of Ta to that of Mo by 0.08 eV where the host is grown poorest in Ta or Mo, and the site of Mo to that of Ta by 0.96 eV where it is poorest in N. At saturation the heat on Ta is 1.83 eV, with chemical potentials, counted from the elements at 0 K, of −0.75 eV for Ga and −1.63 eV for Ta, in equilibrium with elemental Mo, solid TaN from the Materials Project, solid Mo₃Ga from the Materials Project and solid Mo₅N₆ (structure by analogy). That heat depends on how stable solid Mo₅N₆ really is, for which only a predicted structure was used. The higher the heat at saturation, the less dissolves.", "With the Ga on Ta, relaxing moves the nearest atoms: 5 N by 0.05 Å outwards on average. The Ga ends 0.46 Å off the site, and as nearest neighbours has 5 N at 2.38 to 2.75 Å and 4 Mo at 2.62 Å. By the cell's stress and the host's bulk modulus, each atom of Ga would swell the crystal by 0.5 Å³, or 4% of a mean atom's volume. This state has no moments, and no run started with one on the solute.", "On Mo the Ga would change the volume by −0.7 Å³, and has 1 N at 2.44 Å, 4 Mo at 2.62 Å and 4 Ta at 2.92 Å. On N it would change the volume by +14.1 Å³, and has 5 Ta at 2.37 Å and 1 Mo at 2.41 Å.", "No site between the atoms was calculated. Each cell was relaxed again after the Ga had been pushed 0.3 Å off its place, so that no symmetry could hold it. That gained no more than 0.02 eV. A lower form may still have been missed. Zero-point motion and the entropy of vibrations are left out."]}, "run_times": {"this_property": ["Choice of a supercell: 3 s on 16 vCPUs (AMD EPYC).", "r²SCAN single point (6 atoms, 2,000 k-points): 20 s on 4 vCPUs (Intel Xeon 6975P-C).", "r²SCAN single point, 2 runs (6 atoms, 2,000 k-points): 19 to 21 s each on 4 vCPUs (AMD EPYC).", "r²SCAN single point, 6 runs (60 atoms): from 36 s (3×3×3 k-mesh, spin-polarised) to 83 s (200 k-points) on 16 vCPUs (AMD EPYC), summing to 5.9 min.", "r²SCAN relaxation in a fixed cell, 9 runs (60 atoms, 3×3×3 k-mesh): from 24 s (4 steps) to 91 s (7 steps) on 16 vCPUs (AMD EPYC), summing to 7.2 min.", "Together these used 3.6 vCPU-hours.", "Its runs, timed or not, include those on the perfect crystal, but not any shared ones behind its elements' energies and its competing phases."]}}